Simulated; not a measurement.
{"formula": "Rb2KUCl6", "space_group": "C2/m", "property": "electric field gradients and quadrupole couplings", "method": {"name": "r²SCAN+U (U = 1 eV on uranium)", "program": "dft", "known_error": "In our tests on 74 crystals, none a known magnet or with a U, 83 quadrupole couplings lay typically 10% from the measured ones, but small ones can be far off, and in four salts with nearly degenerate d orbitals Fe's Mössbauer splittings were mostly 1.6 to 3 times too large."}, "notes": ["The gradients are for atoms at rest. Vzz is the tensor's principal value of largest size. A coupling is the size of eQVzz/h, for the isotope's tabulated quadrupole moment Q (Stone, IAEA, INDC(NDS)-0833, 2021). A site's number counts its element's sites in the structure's order.", "Spin–orbit coupling is left out, which can move the gradients at and beside U. In our tests it moved some heavy elements' by next to nothing, and Bi's in Bi₂Se₃ by over half.", "The gradients are those of the magnetic state, whose order, uneven filling of the orbitals or slight distortion can give a site a gradient or an asymmetry that the structure's symmetry forbids. Where it makes a site's atoms differ, the largest is given. An NQR line leaves out the hyperfine field of that order, which would split it.", "The remaining notes are on the crystal's structure and ground state.", "The ground state's moments on uranium are the spins alone, without the orbital moments that spin–orbit coupling brings. The real moments on uranium, and their order, may be quite different, or they may vanish.", "In our tests on UO₂, CeO₂ and CeF₃, the gap in r²SCAN+U was about 1 to 3 eV too narrow (against the measured gaps in Chen and Kaltsoyannis, J. Phys. Chem. C 126, 11426, 2022; Lukens et al., Chemical Science, 2023; and Itoh et al., Journal of Luminescence, 2009).", "With spin–orbit coupling a gap in r²SCAN+U is usually too narrow, so it needn't be nearer the real one than the gap without.", "r²SCAN+U can choose the wrong magnetic order, or give one to a crystal that really has none."], "caution": "The crystal's structure or ground state is in some doubt; see the notes after the results.", "values": {"sites": {"Rb": {"Vzz_1e21_V_per_m2": -2.23, "asymmetry": 0.55, "isotope": "87Rb", "quadrupole_coupling_size_MHz": 7.21, "highest_NQR_line_MHz": 3.78}, "K": {"Vzz_1e21_V_per_m2": -0.71, "asymmetry": 0.23, "isotope": "39K", "quadrupole_coupling_size_MHz": 1.03, "highest_NQR_line_MHz": 0.519}, "U": {"Vzz_1e21_V_per_m2": null}, "Cl1": {"Vzz_1e21_V_per_m2": 2.67, "asymmetry": 0.14, "Vzz_axis": "towards a neighbouring U", "isotope": "35Cl", "quadrupole_coupling_size_MHz": 5.27, "highest_NQR_line_MHz": 2.64}, "Cl2": {"Vzz_1e21_V_per_m2": 2.27, "asymmetry": 0.47, "Vzz_axis": "towards a neighbouring U", "isotope": "35Cl", "quadrupole_coupling_size_MHz": 4.49, "highest_NQR_line_MHz": 2.32}}}, "structure": {"cell": {"a": 13.481, "b": 7.873, "c": 8.018, "beta": 124.2}, "sites": [["Rb", "4i", 0.2468, 0, 0.7249], ["K", "2a", 0, 0, 0], ["U", "2d", 0, 0.5, 0.5], ["Cl", "4i", 0.2688, 0, 0.1546], ["Cl", "8j", 0.0676, 0.2557, 0.3344]], "relaxed_in": "r²SCAN+U (U = 1 eV on uranium)", "starting_structure": "a calculated one from the Alexandria database"}, "ground_state": {"method": "r²SCAN+U", "program": "dft", "energy_above_hull_meV_per_atom": 30, "magnetic_order": "ferromagnetic", "kind_of_order_is_decided_in_this_method": false}, "notes_on_the_results": {"notes": ["In 10²¹ V/m², Vzz comes out as −3.45 (asymmetry 0.77) at U. That isn't given as a value, since the f shell may be partly filled, and this calculation can't be relied on for which of its orbitals are filled.", "By Löwdin's projections, Cl1's p orbital along the axis of Vzz holds 1.81 electrons, and the two across it 1.90 each on average; Cl2's p orbital along the axis of Vzz holds 1.82 electrons, and the two across it 1.90 each on average. These counts move charge from anions to cations, so they compare only between sites with like neighbours, and to about 0.03 electron. In our tests an imbalance of under 0.2 electron followed the gradient poorly.", "The remaining notes are on the crystal's structure and ground state.", "The magnetic order is undecided, since the lowest states are too close to rank with confidence. The spins lie 7.8 Å or more apart and hardly couple, so they would be paramagnetic at all but the lowest temperatures.", "The electrons with a U may settle in several states, and this is the lowest that a search found in this cell."]}, "run_times": {"this_property": ["r²SCAN+U single point with electric field gradients (10 atoms, 120 k-points, spin-polarised): 29 s on 16 vCPUs (Intel Xeon).", "r²SCAN+U single point (10 atoms, 120 k-points, spin-polarised): 26 s on 16 vCPUs (Intel Xeon).", "Together these used 15 vCPU-minutes."]}}